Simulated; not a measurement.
{"formula": "Ag2CuF4", "space_group": "Cmmm", "property": "phonon spectrum", "method": {"name": "harmonic phonons by finite displacements in r²SCAN", "program": "Our DFT code for the forces and phonopy 4.13 for the interpolation, with our own scripts for the force constants and sums", "known_error": "In our tests of r²SCAN, 11 of 136 crystals with a measured structure had an imaginary mode, and in 7 crystals whose lowest mode was at 20i to 73i cm⁻¹, VASP's lay within 9 cm⁻¹ of it."}, "notes": ["The force constants are from frozen waves at 9 distinct wavevectors, on a superlattice that is at least 12 Å across.", "The LO–TO splitting is from Born charges and ε∞ found by perturbation theory in our DFT code with PBEsol+U, on the crystal as relaxed in PBEsol+U, with a U of 7 eV on Cu, so the longitudinal modes and the highest frequency are less sure than the rest.", "The optical frequencies at Γ are without the shift of the longitudinal modes.", "The zone's boundary is listed only where a wave doubles the cell.", "The dispersion's lines are in the reciprocal axes of the conventional cell, and run from Γ up to the wave that doubles the primitive cell. A point with * is interpolated, which is least sure for the lowest branches, and can make a real mode imaginary. At ζ = 0 the longitudinal modes have their shift for that direction.", "A negative frequency is an imaginary one.", "Wavevectors q are in the reciprocal axes of the conventional cell.", "The remaining notes are on the crystal's structure and ground state.", "r²SCAN can choose the wrong magnetic order, or give one to a crystal that really has none."], "caution": "Some of these results are doubtful; see the notes after them.", "values": {"has_imaginary_modes": true, "most_imaginary_frequency_cm-1": -202, "most_imaginary_at": "Γ", "highest_frequency_cm-1": 510, "optical_frequencies_at_gamma_cm-1": [-202, 48, 58, 66, 72, 112, 146, 158, 162, 210, 244, 265, 276, 276, 309, 333, 429, 477], "highest_longitudinal_frequency_at_gamma_cm-1": 510, "frequencies_at_zone_boundary_cm-1": {"q = (1/2, 1/2, 0)": [-202, 28, 32, 44, 50, 57, 68, 117, 128, 158, 159, 159, 203, 238, 264, 283, 286, 333, 343, 431, 493], "q = (1, 0, 0)": [-201, -6, 40, 48, 58, 80, 90, 110, 121, 158, 170, 181, 195, 231, 263, 296, 311, 312, 326, 433, 500], "q = (1, 0, 1/2)": [-24, 28, 51, 66, 90, 92, 99, 108, 124, 133, 161, 192, 232, 272, 280, 290, 291, 311, 318, 421, 471], "q = (1/2, 1/2, 1/2)": [-18, 38, 44, 64, 87, 90, 114, 116, 129, 166, 184, 191, 220, 260, 284, 285, 285, 313, 317, 421, 471], "q = (0, 0, 1/2)": [28, 38, 39, 88, 92, 98, 102, 122, 135, 176, 184, 205, 214, 246, 273, 281, 288, 316, 321, 421, 469]}, "dispersion_cm-1": {"(ζ, 0, 0)": {"ζ = 0": [-202, 0, 0, 0, 48, 63, 66, 72, 112, 146, 162, 168, 210, 252, 265, 276, 309, 333, 343, 429, 477], "ζ = 1/4*": [-202, 14, 22, 35, 47, 61, 67, 71, 123, 150, 157, 167, 208, 252, 265, 278, 307, 333, 341, 429, 479], "ζ = 1/2*": [-201, 28, 33, 44, 62, 63, 68, 81, 142, 148, 159, 162, 203, 247, 264, 284, 305, 330, 335, 430, 486], "ζ = 3/4*": [-201, 19, 41, 41, 63, 76, 80, 102, 128, 158, 166, 170, 197, 237, 264, 292, 306, 321, 329, 432, 495], "ζ = 1": [-201, -6, 40, 48, 58, 80, 90, 110, 121, 158, 170, 181, 195, 231, 263, 296, 311, 312, 326, 433, 500]}, "(0, ζ, 0)": {"ζ = 0": [-202, 0, 0, 0, 48, 58, 68, 72, 112, 146, 158, 171, 210, 244, 265, 276, 276, 333, 347, 429, 510], "ζ = 1/4*": [-202, 13, 20, 42, 48, 55, 70, 72, 125, 149, 156, 169, 209, 241, 265, 276, 279, 335, 343, 431, 508], "ζ = 1/2*": [-201, 25, 25, 48, 61, 66, 68, 89, 133, 156, 163, 165, 205, 237, 264, 282, 285, 332, 338, 434, 503], "ζ = 3/4*": [-201, 13, 35, 48, 61, 78, 78, 112, 121, 160, 165, 177, 199, 233, 264, 292, 297, 319, 334, 434, 500], "ζ = 1": [-201, -6, 40, 48, 58, 80, 90, 110, 121, 158, 170, 181, 195, 231, 263, 296, 311, 312, 326, 433, 500]}, "(0, 0, ζ)": {"ζ = 0": [-202, 0, 0, 0, 48, 58, 66, 93, 112, 146, 158, 162, 233, 244, 276, 276, 309, 326, 333, 429, 477], "ζ = 1/8*": [-160, 15, 19, 42, 44, 58, 65, 107, 126, 152, 157, 161, 238, 240, 268, 278, 309, 324, 327, 428, 476], "ζ = 1/4": [-65, 33, 40, 49, 68, 68, 69, 139, 146, 155, 161, 172, 233, 250, 254, 282, 301, 311, 329, 425, 473], "ζ = 3/8*": [23, 32, 39, 69, 83, 84, 98, 133, 151, 166, 182, 189, 215, 265, 270, 271, 287, 314, 325, 422, 470], "ζ = 1/2": [28, 38, 39, 88, 92, 98, 102, 122, 135, 176, 184, 205, 214, 246, 273, 281, 288, 316, 321, 421, 469]}}, "density_of_states": {"bin_width_cm-1": 40, "percent_of_modes": [8, 15, 9, 13, 8, 5, 10, 14, 4, 0, 5, 3, 2], "percent_imaginary": 3.7}, "mean_frequency_cm-1": null, "zero_point_energy_meV_per_atom": null, "vibrational_entropy_J_per_K_mol_atoms": null, "isochoric_heat_capacity_J_per_K_mol_atoms": null}, "structure": {"cell": {"a": 7.73, "b": 9.195, "c": 3.159}, "sites": [["Ag", "4e", 0.25, 0.25, 0], ["Cu", "2c", 0.5, 0, 0.5], ["F", "4g", 0.3196, 0, 0], ["F", "4j", 0, 0.2955, 0.5]], "relaxed_in": "r²SCAN", "starting_structure": "a calculated one from the Alexandria database"}, "ground_state": {"method": "r²SCAN", "program": "our DFT code", "energy_above_hull_meV_per_atom": 60, "magnetic_order": "antiferromagnetic", "kind_of_order_is_decided_in_this_method": false}, "notes_on_the_results": {"notes": ["There are imaginary modes at 8 of the 9 wavevectors that were calculated. The lowest calculated mode is 202i cm⁻¹ at Γ. It has 100% of its kinetic energy on F, and moves the atoms mostly along c. F moves furthest. So the crystal would distort at 0 K, unless zero-point motion prevents it. Heat can make such a structure stable, which harmonic phonons can't show.", "The sums over the modes don't count as values, since they need every mode to be real. With every imaginary mode, which is 3.7% of all, taken as a real one of the same size, the sums over the zone give a mean frequency of 193 cm⁻¹, a zero-point energy of 36.0 meV per atom, and at 298 K an entropy of 35.0 and a heat capacity of 22.7 J/(K·mol of atoms). The lowest gap in the spectrum runs from 347 to 421 cm⁻¹.", "The forces are those of its calculated antiferromagnetic order at 0 K.", "The remaining notes are on the crystal's structure and ground state.", "The crystal lies 60 meV per atom above another structure of this formula, one from our own calculations in space group P2_1/c.", "The magnetic order is undecided, since the lowest states are too close to rank with confidence.", "The gap depends on the order: in r²SCAN and on the same k-points, another state, with a net moment of 1.0 μB per formula unit, has a gap that is 0.11 eV narrower.", "Without a U, the gap in r²SCAN of a compound with moments on an open d shell can be several times too narrow."]}, "run_times": {"this_property": ["Our DFT code, r²SCAN single point, 51 runs (spin-polarised): from 25 s (14 atoms, 288 k-points) to 8.1 min (56 atoms, 72 k-points) on 16 vCPUs (AMD EPYC), summing to 2.2 h.", "Our DFT code, PBEsol+U single point, 6 runs (14 atoms, spin-polarised): from 8 s (20 k-points, light settings) to 30 s (160 k-points) on 4 vCPUs (AMD EPYC), summing to 98 s.", "Our DFT code, PBEsol+U search for the lowest filling of the orbitals, 2 runs (14 atoms, 12 k-points, spin-polarised, light settings): 7 to 29 s each on 4 vCPUs (AMD EPYC).", "Our DFT code, PBEsol+U relaxation (14 atoms, 84 k-points, spin-polarised, 6 steps): 14 s on 16 vCPUs (AMD EPYC).", "Our DFT code, PBEsol+U single point with band energies (14 atoms, 162 k-points, bands at 118 k-points, spin-polarised): 18 s on 16 vCPUs (AMD EPYC).", "Our DFT code, PBEsol+U single point with band energies (14 atoms, 162 k-points, bands at 8 k-points, spin-polarised): 23 s on 4 vCPUs (AMD EPYC).", "Our DFT code, PBEsol+U DFPT permittivity and Born charges with their ground state (14 atoms, 162 k-points, further k-points of its own for the field's response, spin-polarised): 98 s on 16 vCPUs (AMD EPYC).", "phonopy, phonon spectrum and thermal properties from given force constants (7 atoms): 3 s on 4 vCPUs (AMD EPYC).", "phonopy, phonon density of states from given force constants (7 atoms): 3 s on 4 vCPUs (AMD EPYC).", "phonopy, phonon dispersion from given force constants (7 atoms): 2 s on 4 vCPUs (AMD EPYC).", "Together these used 36 vCPU-hours."]}}